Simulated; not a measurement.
{"formula": "RbPtUSe3", "space_group": "Cmcm", "property": "orbital make-up of the electronic states", "method": {"name": "r²SCAN+rVV10, with Löwdin's projections of the states", "program": "our DFT code", "known_error": "In our tests on 61 crystals, our DFT code and VASP agreed within 0.05 eV on a centre and 1 point on a share nine times in ten, but another choice of orbitals often changes a share by 10 to 60% of itself, and typically moves a centre by 0.1 eV, or by 0.3 for an early metal's d and 0.7 for a metal's p."}, "notes": ["Our DFT code projects the states on free atoms' orbitals, made orthogonal by Löwdin's method, and our own script averages over energy, so counts and shares are approximate.", "A shell's centre is the mean energy of the middle 80% of its filled states, over all its element's atoms, and its marks are the means around their 10% and 90% points. Its count includes its share of the bonds, so a formally empty shell has one too.", "Energies are from the Fermi level, and states are counted down to −12 eV, or −17 for Rb 4p, U 6d and Se 4p. A shell may have gaps between its marks, so its centre is a mean and needn't be a level. Weight in a distant band can pull a mark far out, and the centre too.", "In reality the 5f states of U are much changed by spin–orbit coupling and by correlation, which are left out, so their figures are only a rough guide.", "Densities of states are of both spins, and are converged to about 5%, except beside narrow peaks and in dips. Those at the Fermi level are averaged over about 0.1 eV, so beside a steep edge they take in its tail.", "The empty d shell of Rb isn't projected on, though those of Ca, Sr and Ba are. So the other atoms' figures take in part of that weight, and can read up to about a fifth higher than they would beside one of those three.", "The rest of the states lies in shells that aren't named, such as most elements' outer s, or in no orbital, as between the atoms. Most metals' empty p shells aren't projected on, so their neighbours' counts and shares take in part of that weight.", "The d shell of U is wide enough to take in part of the neighbours' states, so its weight in the filled states and at the Fermi level can be too high.", "These states are calculated without spin–orbit coupling, which would split Pt 5d, Rb 4p and Se 4p.", "The remaining notes are on the crystal's structure and ground state.", "A partly filled 5f shell has several states in r²SCAN, and a calculation can end in one that is up to 0.1 eV per atom above the lowest, with another gap and another ranking of the magnetic orders.", "The ground state's moments on uranium are the spins alone, without the orbital moments that spin–orbit coupling brings. The real moments on uranium, and their order, may be quite different, or they may vanish.", "r²SCAN puts the filled 5f levels of uranium too high and the empty ones too low, which can close a gap.", "r²SCAN+rVV10 can give a metal moments that are too large, or that the real one lacks, and can choose the wrong order."], "caution": "The crystal's structure or ground state is in some doubt; see the notes after the results.", "structure": {"cell": {"a": 3.98, "b": 15.32, "c": 10.499}, "sites": [["Rb", "4c", 0, 0.2519, 0.25], ["Pt", "4c", 0, 0.5318, 0.25], ["U", "4a", 0, 0, 0], ["Se", "4c", 0, 0.9336, 0.25], ["Se", "8f", 0, 0.3718, 0.5526]], "relaxed_in": "r²SCAN+rVV10", "starting_structure": "a calculated one from the Alexandria database"}, "values": {"filled_shells": {"Rb 4p": {"electrons_per_atom": 6.0, "centre_eV": -11.39, "lower_mark_eV": -11.6, "upper_mark_eV": -11.3}, "Pt 5d": {"electrons_per_atom": 8.8, "centre_eV": -3.06, "lower_mark_eV": -5.0, "upper_mark_eV": -0.8}, "U 6d": {"electrons_per_atom": 2.7, "centre_eV": null, "lower_mark_eV": null, "upper_mark_eV": -1.2}, "U 5f": {"electrons_per_atom": 2.9, "centre_eV": -0.79, "lower_mark_eV": -2.7, "upper_mark_eV": -0.2}, "Se 4p": {"electrons_per_atom": 4.4, "centre_eV": -3.2, "lower_mark_eV": -5.3, "upper_mark_eV": -1.1}}, "states_at_the_fermi_level_per_eV_per_atom": 0.43, "mean_states_per_eV_per_atom_in_ranges_from_the_fermi_level": {"−1.5 to 0 eV": 0.75, "−0.3 to 0 eV": 0.58, "0 to 0.3 eV": 0.34, "0 to 1.5 eV": 0.57}, "shares_at_the_fermi_level_percent": {"U 5f": 50, "Se 4p": 22, "Pt 5d": 20, "U 6d": 5, "the rest": 3}, "states_at_the_fermi_level_per_eV_per_atom_of_its_element": {"Pt 5d": 0.52, "U 6d": 0.13, "U 5f": 1.29, "Se 4p": 0.19}}, "ground_state": {"method": "r²SCAN+rVV10", "program": "our DFT code", "energy_above_hull_meV_per_atom": 34, "magnetic_order": "antiferromagnetic", "kind_of_order_is_decided_in_this_method": false}, "notes_on_the_results": {"notes": ["Part of U 6d lies far down, among the s bands, which pull its lower mark down to −12.8 eV, and can pull its centre too, which comes out at −4.23 eV, so neither is given as a value.", "Within 1.5 eV of the Fermi level the density of states, per eV and atom and averaged over about 0.1 eV, is highest (1.45) at the upper end of that range. Within 1.5 eV of the Fermi level it is lowest (0.17) at +0.60 eV.", "The remaining notes are on the crystal's structure and ground state.", "The magnetic order is undecided, since the lowest states are too close to rank with confidence."]}, "run_times": {"this_property": ["Our DFT code, r²SCAN+rVV10 single point with density of states (24 atoms, 108 k-points, 595-point k-mesh for the density of states, spin-polarised): 11 min on 16 vCPUs (Intel Xeon)."]}}